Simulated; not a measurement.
{"formula": "SrPd(PO4)2", "space_group": "P-3", "property": "refractive index and optical absorption", "method": {"name": "r²SCAN by independent particles, moved to HSE06's gap, without excitons, local fields, phonons or spin–orbit coupling", "program": "dft", "known_error": "In our tests on 54 crystals with direct gaps over 1.2 eV, it missed the refractive index measured below the gap by 3% on average, while Abbe numbers were about a quarter too high, and absorption near the edge was often only half the measured."}, "notes": ["If this gap lies between the filled and the empty d levels of Pd, excitations within that shell can absorb light far below it.", "The onsets share the error of HSE06's gap. We have no test on such crystals, and in our tests on nine compounds of Pd, Pt or Ir without moments, none an oxide, fluoride or chloride, HSE06 missed the measured gap by 0.3 eV on average, either way.", "Coordinates of k are in the reciprocal axes of the conventional cell.", "The remaining notes are on the crystal's structure and ground state.", "In our tests on compounds of Rh, Ir, Pd, Pt or Au with oxygen or a halogen, the gap in r²SCAN was typically 30 to 50% narrower than HSE06's, which may itself be too wide."], "caution": "The crystal's structure or ground state is in some doubt; see the notes after the results.", "values": {"refractive_index_at_long_wavelengths": 2.08, "electronic_permittivity": 4.34, "refractive_index_at_589_nm": 2.22, "refractive_index_at_589_nm_by_polarisation": {"across c": 2.17, "along c": 2.31}, "birefringence_at_long_wavelengths": 0.11, "birefringence_at_589_nm": 0.134, "abbe_number": 9.5, "onset_of_direct_absorption_at_1_per_μm_eV": 3.43, "onset_above_band_gap_eV": 0.12, "onset_of_direct_absorption_at_10_per_μm_eV": 3.47, "direct_absorption_at_589_nm_per_μm": 0, "efficiency_of_an_ideal_solar_cell_0.5_μm_thick_by_direct_absorption_percent": 1.5}, "structure": {"cell": {"a": 4.743, "c": 7.427}, "sites": [["Sr", "1a", 0, 0, 0], ["Pd", "1b", 0, 0, 0.5], ["P", "2d", "1/3", "2/3", 0.2698], ["O", "2d", "1/3", "2/3", 0.066], ["O", "6g", 0.037, 0.3401, 0.3311]], "relaxed_in": "r²SCAN", "starting_structure": "a calculated one from the Alexandria database"}, "ground_state": {"method": "r²SCAN", "program": "dft", "energy_above_hull_meV_per_atom": 20, "magnetic_order": "none"}, "notes_on_the_results": {"notes": ["Every transition is moved up by 1.22 eV, which makes the least direct gap 3.43 eV, as in HSE06. The band gap in HSE06 is 3.31 eV, and without phonons nothing is absorbed between the two.", "The transition across r²SCAN's least direct gap, at a point near k = (0.42, −0.31, 0.29), is weak: its Kane energy 2|p|²/m is 0.07 eV, as a mean over polarisations (0.08 across c and 0.05 along c). No transition at that point up to 3.0 eV higher has a mean Kane energy of 1 eV. But absorption is strong just above that gap, so the transition across the least direct gap doesn't describe the edge.", "Up to 10 eV, the mean ε₂, smoothed by 0.1 eV, has peaks of 7.6 at 3.7 eV, 5.6 at 4.2 eV, 5.2 at 5.3 eV and 0.50 at 7.8 eV.", "The remaining notes are on the crystal's structure and ground state.", "Another structure of this formula, one built by analogy with a form of SrSnP₂O₈, in space group C2/c, lies 16 meV per atom below the crystal."]}, "run_times": {"this_property": ["HSE06 single point with band energies (12 atoms, 75 k-points, bands at 7 k-points): 18 s on 16 vCPUs (AMD EPYC).", "r²SCAN single point with independent-particle optics (12 atoms, 150 k-points, 75-point k-mesh for the optics, 87 bands, k·p interpolation between the k-points): 41 s on 4 vCPUs (AMD EPYC).", "r²SCAN single point with independent-particle optics (12 atoms, 150 k-points, 1 k-point for the optics, 27 empty bands): 13 s on 4 vCPUs (AMD EPYC).", "Together these used 8.4 vCPU-minutes."]}}